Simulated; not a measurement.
{"subject": "SiGe with Al on 3.7% of the Si sites (8.7×10²⁰ cm⁻³)", "series": ["Dopants on 3.7% of the Si sites of SiGe (8.7×10²⁰ cm⁻³)", "Al on Si in SiGe"], "host": {"name": "SiGe", "space_group": "F-43m", "conventional_vectors_ang": {"a": [5.547, 0.0, 0.0], "b": [0.0, 5.547, 0.0], "c": [0.0, 0.0, 5.547]}, "about": "Its lattice was relaxed beforehand in our DFT code, with r²SCAN. It's an ordered model of an alloy whose real crystals are usually disordered.", "conduction_edge_at": "0.83 of the way from Γ to X", "valence_edge_at": "Γ"}, "cell": {"about": "One neutral dopant in a periodic cell with the undoped lattice, so the dopants form an ordered array, all of them substitutional, with no pairs, clusters or compensating defects. It doesn't show whether so much can be dissolved, or how much of it would be active in a real sample. In particular, one neutral dopant can't form a negative DX centre by taking another's electron.", "formula": "Ge27Si26Al", "nearest_dopants_apart_ang": 11.8, "vectors_ang": [[0.0, 8.32, 8.32], [8.32, 0.0, 8.32], [8.32, 8.32, 0.0]]}, "structure": {"method": "r²SCAN in VASP 6.6.1 (our patched build), on a k-mesh of 3×3×3, through Γ, with our own optimiser. PBEsol first relaxed 6 starts with no symmetry in a cell of 64 atoms: the dopant on its site, with its neighbours moved out or in, with a bond broken in either of two ways, and shaken. r²SCAN then relaxed the lowest few there, each with the symmetry that it nearly had, and the best once more with no symmetry and a bond stretched. The lowest, and up to three others that might be lower at this concentration, were then relaxed in this cell. A form with less symmetry is taken only if it's lower by about 0.03 eV. In r²SCAN, a dopant whose valence differs from the replaced atom's began with a moment, and unless one is given lost it, or was lower without it. A hybrid's own relaxation, which wasn't run, might trap a carrier that this leaves free.", "site": "Si site, beside 4 Ge", "point_group": "-43m", "keeps_the_site's_symmetry": true, "dopant's_move_ang": 0.0, "bonds_ang": ["Ge 2.434", "Ge 2.434", "Ge 2.434", "Ge 2.434"], "the_replaced_atom's_bonds_ang": ["Ge 2.402", "Ge 2.402", "Ge 2.402", "Ge 2.402"], "atoms_near_the_dopant_ang": ["Al 0.000 0.000 0.000", "Ge -1.405 1.405 1.405", "Ge 1.405 -1.405 1.405", "Ge 1.405 1.405 -1.405", "Ge -1.405 -1.405 -1.405", "Si 2.774 2.774 -0.015", "Si -2.774 -2.774 -0.015", "Si 2.774 -0.015 2.774", "Si 0.015 -2.774 2.774", "Si -2.774 -0.015 -2.774", "Si 0.015 2.774 -2.774", "Si -0.015 2.774 2.774", "Si -2.774 0.015 2.774", "Si -2.774 2.774 0.015", "Si -0.015 -2.774 -2.774", "Si 2.774 0.015 -2.774", "Si 2.774 -2.774 0.015"]}, "lattice_strain": {"method": "r²SCAN in VASP 6.6.1 (our patched build): the doped cell's stress, less the undoped cell's and corrected for the plane waves' cutoff and the forces left on its atoms, over the host's stiffness. This is the strain that would free the cell, to first order, averaged over the dopant's orientations. It includes the free carriers' own effect. The bands below are at the undoped lattice, and the gap's further change is the undoped host's under this strain, in r²SCAN.", "known_error": "Against measured lattices, for 17 dopants in Si, Ge, diamond, GaAs, GaSb and two oxides, the median error in the strain over the dopants' density was 0.25 Å³, or 9%, with every sign right, which passed our check. In those oxides, Nb's in SrTiO₃ was 1% too large, and Sn's in In₂O₃ 37% too small. It has no layered host.", "mean_linear_strain_percent": 0.131, "linear_strain_over_the_dopants'_density_ang3": 1.51, "gap's_further_change_eV": 0.006}, "bands": {"method": "Each method is a self-consistent run in VASP 6.6.1 (our patched build) on the structure above, with a Gaussian smearing of 0.08 eV and no spin–orbit coupling. Our own script unfolds its orbitals by projecting them on the host's Bloch states. A doped cell's band edge is where most of the weight of the host's edge state has gone, so the dopant's own states may lie in the gap beyond it. Where the dopant splits degenerate states, an edge or valley is the mean of those that fold onto one k-point of the cell. Changes are from the same cell with no dopant, and an edge's own shift is against the mean potential at the cores of the host's atoms beyond the dopant's neighbours. A share on an atom is that of the weight within all the atoms' spheres. Carriers count as free where over half of their orbital (or 35%, if that gives a whole number of them) lies on the host's few states nearest the edge, or nearly all on its nearest dozen, and the edge itself holds some. Two filled orbitals that share one such state evenly count as one. The plane waves reach 330 eV, with the PAW files Al_GW, Ge_GW and Si_GW. The undoped host's Fermi surface for that many carriers comes from fine k-meshes of its primitive cell, in the same method, at 0 K, and gives the rigid bands' values. The unfolded band's shift and slope at 4 pairs of k-points then give the values with the dopant, and those with the same carriers in a uniform background in its place. Those points lie away from the array's Bragg planes, on HSE06's surface for the nearest of 0.5, 1, 2 or 3 carriers in the cell. An ordered array also slows an orbital just by mixing in the host's states that it folds nearby, as a random alloy wouldn't. So the slope is divided by that which the same mixture of up to 14 of the nearest would have in the rigid bands. The Fermi level and the edges keep the array's repulsion between those states, except among nearly level ones, whose mean is taken. The optical mass is ne²/ε₀ωp², with ωp unscreened, so a measured plasma edge lies lower by about √ε∞. It has no enhancement by phonons. None of these functionals has the carriers' dynamical screening, which narrows a real doped crystal's gap, and only the hybrid has part of their exchange. The array folds host states near the valence edge onto each other, and the dopant's self-consistent potential mixes them. The scattering potential is the root-mean-square matrix element between those that first become nearly level, about 0.43 eV from the edge and 0.65 Å⁻¹ apart, times the cell's volume. Where a second band is nearly level at the same wavevector, the mean includes the element with it too, which may be zero by symmetry. In the Born approximation the rate of scattering between them goes as its square. It isn't a mobility, and says nothing of scattering between other states. It's left out where the dopant mixes them strongly with further levels.", "known_error": "The masses missed our check against measured plasma energies: for 10 pairs of host and dopant, HSE06's median error was 32%, and the meta-GGAs' 19 to 34%. In HSE06, Mo in In₂O₃ got no mass, and counts as a miss. P in Ge was within 1%, Sn in In₂O₃ about 10% too light, C in GaAs 45% too heavy, and Nb in SrTiO₃ 65% too light. Two labs' masses for Al in ZnO themselves differ by a factor of 1.8. The rise of the absorption edge, or of the Fermi level over the valence edge, missed our check: for 10 donors in oxides and GaN, HSE06's was always above the measured one, by a median of 0.24 eV, or 82%, and the meta-GGAs' by 0.23 to 0.29 eV. It had the right order in 39 of the 41 pairs of one lab's samples that differ by over 0.05 eV. The gap's narrowing by carriers missed our check: for Si in β-Ga₂O₃ and Zn in GaAs, HSE06 gave only about 12% of that inferred from measurements, and the meta-GGAs about 5%. In our tests on F in ZnO and Al in Si, a cutoff of 620 eV with finer grids moved the meta-GGAs' change of gap, Fermi level and mass by at most 1%. For Al in 54 atoms of Si, a finer k-mesh moved HSE06's by 3%, 1% and under 1%. The array's shape matters. For 147 dopants in two shapes of cell, scaled to one concentration, r²SCAN's change of gap differed by a median of 0.012 eV (28% of it), and for one in ten by over 0.04 eV, or more than its own size. Between two shapes of cell, for 120 donors and acceptors in r²SCAN, the dopant's effect on the Fermi level differed by a median of 0.006 eV (2% of its depth), and for one in ten by over 0.04 eV (9%). Its effect on the mass differed by under 4% of the mass for nine in ten.", "HSE06, a screened hybrid": {"k_mesh": "2×2×2, through Γ", "spin": "It was run without spin.", "outcome": "Each dopant gives 1 free hole to the host's valence band, or 8.7×10²⁰ cm⁻³.", "undoped_gap_eV": 1.1, "gap_change_eV": -0.105, "conduction_edge": {"shift_eV": 0.06, "weight_kept_percent": 99, "on_the_dopant_percent": 1.1}, "valence_edge": {"shift_eV": 0.166, "weight_kept_percent": 94, "on_the_dopant_percent": 2.9}, "next_valleys": [{"band": "conduction", "at": "L", "from_the_edge_when_undoped_eV": 0.43, "change_eV": 0.014}], "free_holes": {"with_the_dopant": {"fermi_level_below_the_valence_edge_eV": 0.324, "fermi_level_below_the_conduction_edge_eV": 1.319, "optical_mass_in_electron_masses": 0.326, "unscreened_plasma_energy_eV": 1.92}, "undoped_in_a_uniform_background": {"gap_change_eV": -0.012, "fermi_level_below_the_valence_edge_eV": 0.334, "optical_mass_in_electron_masses": 0.321, "unscreened_plasma_energy_eV": 1.93}, "undoped_with_rigid_bands": {"fermi_level_below_the_valence_edge_eV": 0.323, "optical_mass_in_electron_masses": 0.324, "unscreened_plasma_energy_eV": 1.92, "states_at_the_fermi_level_per_eV_cm3": 4.3e+21}}, "band_at_the_fermi_surface": {"slope_over_the_undoped_band's": 1.0, "at_each_pair_of_k_points": [1.0, 1.0, 0.99, 0.99], "with_only_the_seven_nearest_put_down_to_the_array": 0.98, "with_the_array's_own_slowing": 0.94, "weight_kept_percent": 91, "on_the_dopant_percent": 3.3, "mostly_in_its_shell": "p", "on_the_replaced_atom_when_undoped_percent": 1.5}, "scattering_potential_for_holes_eV_ang3": 47.0}, "r²SCAN, a meta-GGA": {"k_mesh": "6×6×6, through Γ", "spin": "It was run without spin.", "outcome": "Each dopant gives 1 free hole to the host's valence band, or 8.7×10²⁰ cm⁻³.", "undoped_gap_eV": 0.774, "gap_change_eV": -0.066, "conduction_edge": {"shift_eV": 0.063, "weight_kept_percent": 99, "on_the_dopant_percent": 1.0}, "valence_edge": {"shift_eV": 0.128, "weight_kept_percent": 94, "on_the_dopant_percent": 2.7}, "next_valleys": [{"band": "conduction", "at": "L", "from_the_edge_when_undoped_eV": 0.421, "change_eV": 0.012}], "free_holes": {"with_the_dopant": {"fermi_level_below_the_valence_edge_eV": 0.317, "fermi_level_below_the_conduction_edge_eV": 1.025, "optical_mass_in_electron_masses": 0.326, "unscreened_plasma_energy_eV": 1.92}, "undoped_in_a_uniform_background": {"gap_change_eV": 0.019, "fermi_level_below_the_valence_edge_eV": 0.328, "optical_mass_in_electron_masses": 0.321, "unscreened_plasma_energy_eV": 1.93}, "undoped_with_rigid_bands": {"fermi_level_below_the_valence_edge_eV": 0.328, "optical_mass_in_electron_masses": 0.32, "unscreened_plasma_energy_eV": 1.93, "states_at_the_fermi_level_per_eV_cm3": 4.3e+21}, "rigid_bands'_change_with_spin_orbit_coupling": {"fermi_level's_depth_eV": 0.055, "optical_mass_percent": 8}}, "band_at_the_fermi_surface": {"slope_over_the_undoped_band's": 0.98, "at_each_pair_of_k_points": [0.98, 0.98, 0.98, 0.98], "with_only_the_seven_nearest_put_down_to_the_array": 0.97, "with_the_array's_own_slowing": 0.93, "weight_kept_percent": 91, "on_the_dopant_percent": 3.3, "mostly_in_its_shell": "p", "on_the_replaced_atom_when_undoped_percent": 1.5}, "scattering_potential_for_holes_eV_ang3": 45.0}, "TASK, a meta-GGA made for band gaps": {"k_mesh": "6×6×6, through Γ", "spin": "It was run without spin.", "outcome": "Each dopant gives 1 free hole to the host's valence band, or 8.7×10²⁰ cm⁻³.", "undoped_gap_eV": 1.105, "gap_change_eV": -0.068, "conduction_edge": {"shift_eV": 0.067, "weight_kept_percent": 98, "on_the_dopant_percent": 0.9}, "valence_edge": {"shift_eV": 0.135, "weight_kept_percent": 94, "on_the_dopant_percent": 2.5}, "next_valleys": [{"band": "conduction", "at": "L", "from_the_edge_when_undoped_eV": 0.541, "change_eV": 0.012}], "free_holes": {"with_the_dopant": {"fermi_level_below_the_valence_edge_eV": 0.351, "fermi_level_below_the_conduction_edge_eV": 1.388, "optical_mass_in_electron_masses": 0.304, "unscreened_plasma_energy_eV": 1.99}, "undoped_in_a_uniform_background": {"gap_change_eV": 0.021, "fermi_level_below_the_valence_edge_eV": 0.364, "optical_mass_in_electron_masses": 0.297, "unscreened_plasma_energy_eV": 2.01}, "undoped_with_rigid_bands": {"fermi_level_below_the_valence_edge_eV": 0.364, "optical_mass_in_electron_masses": 0.297, "unscreened_plasma_energy_eV": 2.01, "states_at_the_fermi_level_per_eV_cm3": 3.9e+21}}, "band_at_the_fermi_surface": {"slope_over_the_undoped_band's": 0.98, "at_each_pair_of_k_points": [0.97, 0.98, 0.98, 0.98], "with_only_the_seven_nearest_put_down_to_the_array": 0.97, "with_the_array's_own_slowing": 0.93, "weight_kept_percent": 92, "on_the_dopant_percent": 3.0, "mostly_in_its_shell": "p", "on_the_replaced_atom_when_undoped_percent": 1.5}, "scattering_potential_for_holes_eV_ang3": 43.0}, "LAK, a meta-GGA made for gaps and bonding": {"k_mesh": "6×6×6, through Γ", "spin": "It was run without spin.", "outcome": "Each dopant gives 1 free hole to the host's valence band, or 8.7×10²⁰ cm⁻³.", "undoped_gap_eV": 1.111, "gap_change_eV": -0.077, "conduction_edge": {"shift_eV": 0.064, "weight_kept_percent": 99, "on_the_dopant_percent": 1.0}, "valence_edge": {"shift_eV": 0.142, "weight_kept_percent": 93, "on_the_dopant_percent": 3.2}, "next_valleys": [{"band": "conduction", "at": "L", "from_the_edge_when_undoped_eV": 0.451, "change_eV": 0.01}], "free_holes": {"with_the_dopant": {"fermi_level_below_the_valence_edge_eV": 0.309, "fermi_level_below_the_conduction_edge_eV": 1.343, "optical_mass_in_electron_masses": 0.345, "unscreened_plasma_energy_eV": 1.86}, "undoped_in_a_uniform_background": {"gap_change_eV": 0.018, "fermi_level_below_the_valence_edge_eV": 0.32, "optical_mass_in_electron_masses": 0.338, "unscreened_plasma_energy_eV": 1.88}, "undoped_with_rigid_bands": {"fermi_level_below_the_valence_edge_eV": 0.321, "optical_mass_in_electron_masses": 0.337, "unscreened_plasma_energy_eV": 1.88, "states_at_the_fermi_level_per_eV_cm3": 4.4e+21}}, "band_at_the_fermi_surface": {"slope_over_the_undoped_band's": 0.98, "at_each_pair_of_k_points": [0.97, 0.98, 0.98, 0.98], "with_only_the_seven_nearest_put_down_to_the_array": 0.97, "with_the_array's_own_slowing": 0.92, "weight_kept_percent": 90, "on_the_dopant_percent": 3.8, "mostly_in_its_shell": "p", "on_the_replaced_atom_when_undoped_percent": 1.5}, "scattering_potential_for_holes_eV_ang3": 45.0}, "agreement": "The methods agree on the number of free carriers. At the undoped lattice the gap narrows in HSE06, r²SCAN, TASK and LAK. Against the rigid bands', the optical mass changes by no more than 8% in HSE06, r²SCAN, TASK and LAK."}, "run_times": ["PBEsol relaxation of a doped cell in VASP, 6 runs (64 atoms): 171 to 437 s each on 8 vCPUs (AMD EPYC).", "r²SCAN relaxation of a doped cell in VASP (64 atoms): 473 s on 16 vCPUs (AMD EPYC).", "r²SCAN relaxation of a doped cell in VASP (64 atoms): 1,285 s on 32 vCPUs (AMD EPYC).", "r²SCAN relaxation of a doped cell in VASP (54 atoms): 454 s on 8 vCPUs (AMD EPYC).", "r²SCAN bands of the doped cell in VASP (54 atoms): 595 s on 16 vCPUs (AMD EPYC).", "r²SCAN stress of the doped cell in VASP (54 atoms): 785 s on 16 vCPUs (AMD EPYC).", "r²SCAN stress of the undoped cell in VASP (54 atoms): 821 s on 16 vCPUs (AMD EPYC).", "r²SCAN bands of the undoped cell in VASP (54 atoms): 612 s on 16 vCPUs (AMD EPYC).", "r²SCAN bands of the undoped cell with carriers in a uniform background in VASP (54 atoms): 446 s on 16 vCPUs (AMD EPYC).", "TASK bands of the doped cell in VASP (54 atoms): 772 s on 16 vCPUs (AMD EPYC).", "TASK bands of the undoped cell in VASP (54 atoms): 549 s on 16 vCPUs (Intel Xeon).", "TASK bands of the undoped cell with carriers in a uniform background in VASP (54 atoms): 680 s on 16 vCPUs (AMD EPYC).", "LAK bands of the doped cell in VASP (54 atoms): 535 s on 16 vCPUs (AMD EPYC).", "LAK bands of the undoped cell in VASP (54 atoms): 820 s on 16 vCPUs (AMD EPYC).", "LAK bands of the undoped cell with carriers in a uniform background in VASP (54 atoms): 922 s on 16 vCPUs (AMD EPYC).", "HSE06 bands of the doped cell in VASP (54 atoms): 933 s on 32 vCPUs (AMD EPYC).", "HSE06 bands of the undoped cell in VASP (54 atoms): 1,446 s on 32 vCPUs (AMD EPYC).", "HSE06 bands of the undoped cell with carriers in a uniform background in VASP (54 atoms): 969 s on 32 vCPUs (Intel Xeon)."]}